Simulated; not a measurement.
{"formula": "BiSc2MoO8", "space_group": "Cmmm", "property": "orbital make-up of the electronic states", "method": {"name": "r²SCAN, with Löwdin's projections of the states", "program": "our DFT code", "known_error": "In our tests on 61 crystals, our DFT code and VASP agreed within 0.05 eV on a centre and 1 point on a share nine times in ten, but another choice of orbitals often changes a share by 10 to 60% of itself, and typically moves a centre by 0.1 eV, or by 0.3 for an early metal's d and 0.7 for a metal's p."}, "notes": ["Our DFT code projects the states on free atoms' orbitals, made orthogonal by Löwdin's method, and our own script averages over energy, so counts and shares are approximate.", "A shell's centre is the mean energy of the middle 80% of its filled states, over all its element's atoms, and its marks are the means around their 10% and 90% points. Its count includes its share of the bonds, so a formally empty shell has one too.", "What a shell has below the lowest energy that is counted, as in the 2s bands of N, O and F, is left out, so its count can be short.", "Energies are from the Fermi level, and states are counted down to −12 eV, or −17 for Bi 6s. A shell may have gaps between its marks, so its centre is a mean and needn't be a level. Weight in a distant band can pull a mark far out, and the centre too.", "Densities of states are of both spins, and are converged to about 5%, except beside narrow peaks and in dips. Those at the Fermi level are averaged over about 0.1 eV, so beside a steep edge they take in its tail.", "The rest of the states lies in shells that aren't named, such as most elements' outer s, or in no orbital, as between the atoms. Most metals' empty p shells aren't projected on, so their neighbours' counts and shares take in part of that weight.", "The d shell of Sc is wide enough to take in part of the neighbours' states, so its weight in the filled states and at the Fermi level can be too high.", "These states are calculated without spin–orbit coupling, which would split Bi 6p."], "values": {"filled_shells": {"Bi 6s": {"electrons_per_atom": 1.4, "centre_eV": -8.8, "lower_mark_eV": -10.2, "upper_mark_eV": -0.8}, "Bi 6p": {"electrons_per_atom": 1.1, "centre_eV": -5.07, "lower_mark_eV": -6.3, "upper_mark_eV": -3.1}, "Sc 3d": {"electrons_per_atom": 1.1, "centre_eV": -3.66, "lower_mark_eV": -5.8, "upper_mark_eV": -2.1}, "Mo 4d": {"electrons_per_atom": 3.3, "centre_eV": -5.17, "lower_mark_eV": -6.3, "upper_mark_eV": -2.3}, "O 2p": {"electrons_per_atom": 4.9, "centre_eV": -3.3, "lower_mark_eV": -5.7, "upper_mark_eV": -1.7}}, "states_at_the_fermi_level_per_eV_per_atom": 0.14, "mean_states_per_eV_per_atom_in_ranges_from_the_fermi_level": {"−1.5 to 0 eV": 0.15, "−0.3 to 0 eV": 0.12, "0 to 0.3 eV": 0.11, "0 to 1.5 eV": 0.074}, "shares_at_the_fermi_level_percent": {"O 2p": 50, "Mo 4d": 22, "Bi 6s": 19, "Sc 3d": 4, "Bi 6p": 1, "the rest": 4}, "states_at_the_fermi_level_per_eV_per_atom_of_its_element": {"Bi 6s": 0.3, "Bi 6p": 0.022, "Sc 3d": 0.034, "Mo 4d": 0.36, "O 2p": 0.1}}, "structure": {"cell": {"a": 6.711, "b": 6.867, "c": 6.477}, "sites": [["Bi", "2a", 0, 0, 0], ["Sc", "4l", 0, 0.5, 0.256], ["Mo", "2d", 0, 0, 0.5], ["O", "4g", 0.3158, 0, 0], ["O", "4h", 0.286, 0, 0.5], ["O", "8n", 0, 0.1909, 0.2804]], "relaxed_in": "r²SCAN", "starting_structure": "a calculated one from the Alexandria database"}, "ground_state": {"method": "r²SCAN", "program": "our DFT code", "energy_above_hull_meV_per_atom": 103, "magnetic_order": "none"}, "notes_on_the_results": {"notes": ["Within 1.5 eV of the Fermi level the density of states, per eV and atom and averaged over about 0.1 eV, is highest (0.48) at the lower end of that range. Within 1.5 eV of the Fermi level it is lowest (0.021) at +1.10 eV."]}, "run_times": {"this_property": ["Our DFT code, r²SCAN single point with density of states (12 atoms, 384 k-points, 1,960-point k-mesh for the density of states): 16 s on 16 vCPUs (AMD EPYC)."]}}